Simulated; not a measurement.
{"formula": "MgHgSe2", "space_group": "Pmn2_1", "property": "orbital make-up of the electronic states", "method": {"name": "r²SCAN+rVV10, with Löwdin's projections of the states", "program": "our DFT code", "known_error": "In our tests on 61 crystals, our DFT code and VASP agreed within 0.05 eV on a centre and 1 point on a share nine times in ten, but another choice of orbitals often changes a share by 10 to 60% of itself, and typically moves a centre by 0.1 eV, or by 0.3 for an early metal's d and 0.7 for a metal's p."}, "notes": ["Our DFT code projects the states on free atoms' orbitals, made orthogonal by Löwdin's method, and our own script averages over energy, so counts and shares are approximate.", "A shell's centre is the mean energy of the middle 80% of its filled states, over all its element's atoms, and its marks are the means around their 10% and 90% points. Its count includes its share of the bonds, so a formally empty shell has one too.", "Energies are from the valence-band top, and states are counted down to −17 eV. A shell may have gaps between its marks, so its centre is a mean and needn't be a level. Weight in a distant band can pull a mark far out, and the centre too.", "The shares of the highest filled and the lowest empty state are means over any states that are degenerate with them. Those within 0.3 eV can differ, since a flatter band nearby can outweigh that state.", "These states are calculated without spin–orbit coupling, which would split Hg 5d and Se 4p.", "The remaining notes are on the crystal's structure and ground state.", "Without spin–orbit coupling, a narrow gap in r²SCAN+rVV10 of a compound of Sb, Te, Hg or Tl can be too wide as well as too narrow."], "caution": "Some of these results are doubtful; see the notes after them.", "structure": {"cell": {"a": 4.292, "b": 7.333, "c": 6.979}, "sites": [["Mg", "2a", 0, 0.0803, 0], ["Hg", "2a", 0, 0.4085, 0.4966], ["Se", "2a", 0, 0.0663, 0.3677], ["Se", "2a", 0, 0.4105, 0.8789]], "relaxed_in": "r²SCAN+rVV10", "starting_structure": "a calculated one from the Alexandria database"}, "values": {"filled_shells": {"Hg 5d": {"electrons_per_atom": 10.0, "centre_eV": -6.36, "lower_mark_eV": -6.7, "upper_mark_eV": -5.1}, "Se 4p": {"electrons_per_atom": 5.2, "centre_eV": -2.19, "lower_mark_eV": -4.9, "upper_mark_eV": -0.8}}, "shares_within_0.3_eV_of_the_valence_band_top_percent": {"Se 4p": 87, "Hg 5d": 10, "the rest": 3}, "shares_within_0.3_eV_of_the_conduction_band_bottom_percent": {"Se 4p": 22, "the rest": 77}, "shares_of_the_highest_filled_state_percent": {"Se 4p": 88, "Hg 5d": 10, "the rest": 2}, "shares_of_the_lowest_empty_state_percent": {"Se 4p": 14, "the rest": 86}}, "ground_state": {"method": "r²SCAN+rVV10", "program": "our DFT code", "energy_above_hull_meV_per_atom": 35, "magnetic_order": "none"}, "notes_on_the_results": {"notes": ["At the conduction-band bottom the band is so light that few k-points lie near it, so the shares within 0.3 eV of it may be off by 10 points.", "The rest of the states lies in shells that aren't named, such as most elements' outer s, or in no orbital, as between the atoms. At the conduction-band bottom it is so large that the named shells are a poor description. Most metals' empty p shells aren't projected on, so their neighbours' counts and shares take in part of that weight."]}, "run_times": {"this_property": ["Our DFT code, r²SCAN+rVV10 single point with density of states (8 atoms, 140 k-points, 832-point k-mesh for the density of states): 28 s on 16 vCPUs (AMD EPYC)."]}}